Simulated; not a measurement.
{"formula": "MgPd2ZnGa", "space_group": "P2_1/m", "property": "Bader charges", "method": {"name": "r²SCAN, with Bader's analysis of the density", "program": "our DFT code", "known_error": "In our tests on over 100 crystals, our DFT code's and VASP's mean charges of an element differed by 0.01 e in the median, and by about 0.3 e at most, in perchlorates, where our DFT code's match a calculation with all the electrons."}, "notes": ["A Bader charge is not an oxidation state: in a salt it's usually smaller, and in an alloy it also counts how the atoms share the space.", "Our own script averages the atoms' charges, and gives any maximum of the density on a bond between two like atoms of a non-metal or metalloid to those atoms.", "Electrons between the atoms, as in an electride, count as an atom's unless the density has a maximum there."], "values": {"mean_charges_e": {"Mg": 1.6, "Pd": -0.93, "Zn": 0.08, "Ga": 0.19}, "mean_basin_volumes_Å3": {"Mg": 5.4, "Pd": 20.1, "Zn": 14.3, "Ga": 15.0}}, "structure": {"cell": {"a": 5.832, "b": 4.055, "c": 6.382, "beta": 96.19}, "sites": [["Mg", "2e", 0.2476, 0.25, 0.2393], ["Pd", "2e", 0.0375, 0.25, 0.822], ["Pd", "2e", 0.4711, 0.25, 0.6639], ["Zn", "2e", 0.6724, 0.25, 0.0503], ["Ga", "2e", 0.8152, 0.25, 0.4405]], "relaxed_in": "r²SCAN", "starting_structure": "a calculated one from the Alexandria database"}, "ground_state": {"method": "r²SCAN", "program": "our DFT code", "energy_above_hull_meV_per_atom": 40, "magnetic_order": "none"}, "run_times": {"this_property": ["Our DFT code, r²SCAN single point with Bader charges (10 atoms, 576 k-points): 18 s on 16 vCPUs (AMD EPYC)."]}}